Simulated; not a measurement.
{"formula": "VPd6Tl", "space_group": "P4/mmm", "property": "relaxed structure and formation energy", "method": {"name": "r²SCAN", "program": "dft", "known_error": "On magnetic metals in our tests, it missed measured formation enthalpies by 0.08 eV per atom and volumes by 2% on average. Its competing phases and elements may have used any of our builds. Put on one zero, their energies agreed within 0.13 meV per atom in nine of ten, but about one magnetic run in fifty ended in another state."}, "notes": ["A learned potential took the relaxation's first steps, and DFT finished it. No distortion of lower symmetry was looked for, except any that an order of spins or orbitals brings, so the crystal may be unstable against one.", "The values with spin–orbit coupling rest on a further run, with no atom moved and the spins started along c. All the others leave it out.", "The hull is built from a list of measured and predicted phases of these elements, in the same method. Most of those were relaxed by a learned potential and then loosely by DFT, which in a few left the potential's cell as it was.", "In our tests the cohesive energies of 22 transition metals missed by 0.4 eV per atom on average, and a compound carries its elements' errors in proportion.", "Without spin–orbit coupling, which lowers free atoms of Tl, Pb, Bi and Po, the cohesive energy is too high.", "The states at the Fermi level are averaged over about 0.1 eV.", "A label such as Pd1 counts that element's sites, in the structure's order.", "The formation energy is relative to bcc V, fcc Pd (ferromagnetic in r²SCAN, unlike the real metal; the moments lower that metal by about 10 meV per Pd atom) and hcp Tl.", "Our list of phases has no other structure of this formula, so none was compared.", "r²SCAN can give a metal moments that are too large, or that the real one lacks, and can choose the wrong order."], "values": {"formation_energy_eV_per_atom": -0.28, "energy_above_hull_meV_per_atom": 0, "cohesive_energy_eV_per_atom": 4.2, "band_gap_eV": 0.0, "states_at_fermi_level_per_eV_per_atom": 0.56, "unenhanced_sommerfeld_coefficient_mJ_per_K2_per_mol_of_atoms": 1.31, "density_g_per_cm3": 11.94, "volume_Å3_per_atom": 15.54, "magnetic_order": "antiferromagnetic", "kind_of_order_is_decided_in_this_method": true, "net_moment_μB_per_formula_unit": 0.0, "formation_energy_with_spin_orbit_eV_per_atom": -0.281, "band_gap_with_spin_orbit_eV": 0.0, "states_at_fermi_level_with_spin_orbit_per_eV_per_atom": 0.56, "dimensions_of_bonding": 3, "is_polar": false, "nearest_neighbours_Å": {"Pd–Pd": 2.71, "V–Pd": 2.71, "Pd–Tl": 2.79}, "neighbours": {"V": "12 Pd (8 at 2.71 and 4 at 2.79 Å) [cuboctahedron]", "Pd1": "8 Pd at 2.71 Å and 4 V at 2.79 Å [cuboctahedron]", "Pd2": "4 Tl at 2.79 Å and 8 Pd at 2.90 Å [cuboctahedron]", "Pd3": "2 V at 2.71 Å, 8 Pd (2 at 2.71, 4 at 2.79 and 2 at 2.90 Å) and 2 Tl at 2.90 Å [cuboctahedron]", "Tl": "12 Pd (4 at 2.79 and 8 at 2.90 Å) [cuboctahedron]"}, "shortest_distances_of_other_pairs_Å": {"V–V": 3.95, "Tl–Tl": 3.95, "V–Tl": 3.98}, "lowest_mixture_of_other_formulas": [{"formula": "VPd9Tl2", "space_group": "P4/mmm", "share_of_atoms": 0.75, "formation_energy_eV_per_atom": -0.259, "structure_is_from": "Alexandria"}, {"formula": "VPd3", "space_group": "I4/mmm", "share_of_atoms": 0.25, "formation_energy_eV_per_atom": -0.278, "structure_is_from": "the Materials Project"}], "energy_above_that_mixture_meV_per_atom": -16}, "structure": {"cell": {"a": 3.951, "c": 7.961}, "sites": [["V", "1a", 0, 0, 0], ["Pd", "1c", 0.5, 0.5, 0], ["Pd", "1d", 0.5, 0.5, 0.5], ["Pd", "4i", 0, 0.5, 0.2335], ["Tl", "1b", 0, 0, 0.5]], "relaxed_in": "r²SCAN", "before_relaxation": {"source": "a calculated one from the Alexandria database", "space_group": "P4/mmm", "cell": {"a": 3.982, "c": 8.01}, "sites": [["V", "1a", 0, 0, 0], ["Pd", "1c", 0.5, 0.5, 0], ["Pd", "1d", 0.5, 0.5, 0.5], ["Pd", "4i", 0, 0.5, 0.2312], ["Tl", "1b", 0, 0, 0.5]]}}, "notes_on_the_results": {"notes": ["The relaxed crystal is itself among the listed phases, one from Alexandria."]}, "run_times": {"relaxation_and_ground_state": ["The learned potential PET-OMat, first guess at the structure, which DFT may not use (8 atoms): 10 s on 4 vCPUs (AMD EPYC).", "r²SCAN single point, 9 runs: from 13 s (8 atoms, 294 k-points, light settings) to 61 s (8 atoms, 810 k-points, spin-polarised) on 4 vCPUs (Intel Xeon), summing to 3.8 min.", "r²SCAN single point, 4 runs (16 atoms, spin-polarised): from 13 s (196 k-points, light settings) to 23 s (392 k-points) on 16 vCPUs (Intel Xeon), summing to 71 s.", "r²SCAN relaxation (8 atoms, 294 k-points, spin-polarised, 4 steps): 13 s on 16 vCPUs (Intel Xeon).", "r²SCAN single point (16 atoms, 392 k-points, spin-polarised): 3.8 min on 16 vCPUs (Intel Xeon).", "r²SCAN single point with band energies (16 atoms, 392 k-points, bands at 99 k-points, spin-polarised): 41 s on 16 vCPUs (Intel Xeon).", "r²SCAN single point with density of states (16 atoms, 72 k-points, 576-point k-mesh for the density of states, spin-polarised): 17 s on 16 vCPUs (Intel Xeon).", "r²SCAN+SOC single point with density of states (16 atoms, 72 k-points, 576-point k-mesh for the density of states): 56 s on 16 vCPUs (Intel Xeon).", "Together these used 2.2 vCPU-hours."]}}